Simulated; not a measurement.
{"formula": "PbZnCoF6", "space_group": "P-31c", "property": "magnetic ground state among collinear orders", "method": {"name": "r²SCAN+U (U = 2.3 eV on Co)", "program": "dft", "known_error": "On oxides and halides with a U in our tests, it told rightly whether a magnet has a net moment or is an antiferromagnet in 158 of 184, missed measured ordered moments by 0.3 μB on average, and gave an order to 10 of 11 that really have none. Its competing phases and elements may have used any of our builds. Put on one zero, their energies agreed within 0.13 meV per atom in nine of ten, but about one magnetic run in fifty ended in another state."}, "notes": ["The moments are spins alone, and a site's is that within a sphere whose radius is about 0.4 of its atom's shortest bond.", "The values with spin–orbit coupling rest on a further run, with no atom moved and the spins started along c. All the others leave it out.", "In our tests on five chlorides and bromides, the gap in r²SCAN with a U was up to 1.5 eV too narrow. We have tested no fluoride, whose gap may be several eV too narrow.", "With spin–orbit coupling a gap in r²SCAN+U is usually too narrow, so it needn't be nearer the real one than the gap without."], "caution": "Some of these results are doubtful; see the notes after them.", "values": {"magnetic_order": "ferromagnetic", "kind_of_order_is_decided_in_this_method": false, "net_moment_μB_per_formula_unit": 3.0, "magnetisation_T": 0.27, "site_moments_μB": {"Co": 2.65}, "with_spin_orbit": {"sizes_of_spin_moments_μB": {"Co": 2.65}, "net_spin_moment_μB_per_formula_unit": 3.0}, "without_it_on_the_same_k_points": {"sizes_of_spin_moments_μB": {"Co": 2.65}, "net_spin_moment_μB_per_formula_unit": 3.0}, "list_of_orders": [{"order": "spins opposed in 2/3 of the Co–Co pairs at 5.38 Å and 1/3 at 6.07 Å", "energy_meV_per_magnetic_atom": -0.2}, {"order": "spins opposed in 2/3 of the Co–Co pairs at 5.38 Å and half at 6.07 Å", "energy_meV_per_magnetic_atom": -0.1}, {"order": "spins opposed in none of the Co–Co pairs at 5.38 Å and all at 6.07 Å", "energy_meV_per_magnetic_atom": -0.1}, {"order": "spins opposed in 2/3 of the Co–Co pairs at 5.38 Å and 2/3 at 6.07 Å", "energy_meV_per_magnetic_atom": -0.1}, {"order": "parallel spins", "energy_meV_per_magnetic_atom": 0}]}, "structure": {"cell": {"a": 5.378, "c": 10.43}, "sites": [["Pb", "2b", 0, 0, 0], ["Zn", "2c", "1/3", "2/3", 0.25], ["Co", "2d", "2/3", "1/3", 0.25], ["F", "12i", -0.0018, 0.3633, 0.6445]], "relaxed_in": "r²SCAN+U (U = 2.3 eV on Co)", "starting_structure": "a calculated one from the Alexandria database"}, "ground_state": {"method": "r²SCAN+U", "program": "dft", "energy_above_hull_meV_per_atom": 19}, "notes_on_the_results": {"notes": ["By their coarse meshes of k-points, the list's energies can be several meV off.", "The lowest orders that were compared lie within 1 meV per magnetic atom of each other, so in this method the crystal would order only below about 10 K, if at all, unless other pairs of spins couple more strongly.", "The magnetic order is undecided, since the lowest states are too close to rank with confidence. One of them has opposed spins and no net moment, and the values are for another.", "No state is clearly lower than this one, of those found from seven collinear starts. The list's distances and energies, per Co, are from rougher runs with fewer k-points, on the structure relaxed from parallel spins. With the two compared states relaxed and with the full k-points, the lowest of them lies 0.1 meV per Co below this state, which is too little to count. The gap depends on the order: in r²SCAN+U and on the same k-points, another state, with opposed spins and no net moment, has a gap that is 0.10 eV wider. The list leaves out further states, from 0.0 up.", "The electrons with a U may settle in several states, and this is the lowest that a search found in this cell."]}}